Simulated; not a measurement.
{"formula": "NH4Cl", "space_group": "P-43m", "property": "the elastic constants, and the bulk, shear and Young's moduli", "method": {"name": "small strains, starting from the crystal as relaxed in r²SCAN", "program": "VASP 6.6.1", "run_in": "r²SCAN", "as_run": ["VASP strained the relaxed crystal, in r²SCAN."], "in_general": "The cell is strained slightly along each independent direction, its atoms are relaxed, and the elastic constants are read from the stresses, in the ground state's own method and magnetic order. The moduli are Hill's means for a dense polycrystal at 0 K. They say how a perfect crystal gives at first, and nothing of when it yields or breaks. Our DFT code, VASP or ABINIT gives the forces and stresses, and our own scripts fit the constants to them. Outside our DFT code they also relax the atoms, and they correct VASP's stress for its cutoff.", "caveats": ["The moduli of chains, molecules or separate atoms can depend strongly on how dispersion forces are treated. In our tests on seven such crystals, rVV10 multiplied r²SCAN's bulk modulus by 1.0 to 2.1, most in a noble gas and least in those with hydrogen bonds.", "At room temperature it is cubic, with its NH₄ ions in two orientations at random. This is the cubic form that it takes when cold, in which they all have the same."]}, "notes": ["VASP strained the relaxed crystal, in r²SCAN.", "The moduli of chains, molecules or separate atoms can depend strongly on how dispersion forces are treated. In our tests on seven such crystals, rVV10 multiplied r²SCAN's bulk modulus by 1.0 to 2.1, most in a noble gas and least in those with hydrogen bonds."], "values": {"bulk_modulus_in_GPa": 26, "shear_modulus_in_GPa": 14, "Young's_modulus_in_GPa": 37}, "structure": {"cell": {"a": 3.829}, "sites": [["N", "1a", 0, 0, 0], ["H", "4e", 0.1557, 0.1557, 0.1557], ["Cl", "1b", 0.5, 0.5, 0.5]], "relaxed_in": "r²SCAN", "starting_structure": "a calculated one from the Materials Project"}, "notes_on_the_results": {"notes": ["Elastic constants in GPa (atoms relaxed under strains of about 1%): C₁₁ = 47.5, C₁₂ = 15.8, C₄₄ = 13.6.", "A polycrystal, by Hill's mean: bulk modulus 26.4 GPa, shear modulus 14.4 GPa, Young's modulus 36.7 GPa, Poisson's ratio 0.27.", "Each strained cell's stress is from a further run on its relaxed atoms, which was restarted until that stress changed by under 0.004 GPa."]}, "run_times": {"this_calculation": ["The learned potential PET-OMat, finite-difference Hessian to precondition DFT's relaxation, 2 runs (6 atoms): 8 to 10 s each on 4 vCPUs (Intel Xeon).", "VASP, r²SCAN relaxation in a fixed cell for the elastic constants, 2 runs (6 atoms, 500 k-points, 3 steps): 91 to 97 s each on 4 vCPUs.", "VASP, r²SCAN single point for the elastic constants, 2 runs (6 atoms, 500 k-points, restarted until its stress was steady): 52 to 63 s each on 4 vCPUs (AMD EPYC).", "Together these used 21 vCPU-minutes."]}}